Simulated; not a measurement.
{"series": "On GaN(0001), with three Cl for every four top Ga atoms, one Ga atom takes one HCOO after another", "what_changes": "their number", "about": "These values are gathered from the members' own records, and the series may have further members that aren't given here. A pair of members is compared in the methods that have both. The methods disagree on it if two put it in opposite orders, each by more than any stated margin, and it's otherwise too close to tell if one is within that margin. Signs are counted likewise. A percentage is null where the mean size is within the margin. Agreement between methods doesn't show that they're right.", "quantities": [{"quantity": "the energy to take up the last ligand from its acid, in eV", "methods_and_checks": ["A model of a step in thermal atomic layer etching. Materials and reagents are varied systematically, so this pair needn't be a known or workable etch. Each value is the energy of its equation's right side less the left, so a large positive one is a very unfavourable step. What isn't in square brackets is a gas. Each gas is the one written molecule, though some would condense or form dimers, as those of Al and Ga do strongly. Plane-wave PAW DFT, with no zero-point terms. Learned potentials proposed the structures, r²SCAN+rVV10 converged them, and any other method is a single point on those. RPBE has no dispersion term, so can put a state that dispersion binds, as it does a large adsorbed molecule, far too high. This sort missed our check against the temperatures at which chlorosilanes and TiCl₄ begin to etch fluoride powders, which tests only an order. Over 17 cases, the energy of an atom's whole removal from one flat face in r²SCAN+rVV10 put 28 of 38 like pairs (74%) in the measured order, where the mark was 75% and chance gives 50%. Those cases rest on seven slabs, and no other ligand or sort of surface was tested. With two or more ligands on the atom, one search alone can miss a far lower form. "], "members": [{"member": "1", "note": "[surface] + HCOOH → [Ga with 1 HCOO] + HCl. With 1 HCOO, 1 of the surface's own Cl has gone to a new site, and that state's energy includes this, on which the methods can differ much. Its own record lists a doubt.", "r²SCAN+rVV10": -0.67, "HSE06-D3(BJ)": -0.52, "rev-vdW-DF2": -0.44, "RPBE": -0.08, "ωB97M-V": -0.71}, {"member": "2", "note": "[Ga with 1 HCOO] + HCOOH → [Ga with 2 HCOO] + HCl. With 1 HCOO, 1 of the surface's own Cl has gone to a new site, and that state's energy includes this, on which the methods can differ much. With 2 HCOO, a ligand is mainly bonded to a neighbouring Ga atom. By a learned potential, the surface with 2 HCOO on its Ga atom and 2 Cl fewer is metastable by about 2.2 eV. Its own record lists a doubt.", "r²SCAN+rVV10": 1.63, "HSE06-D3(BJ)": 1.76, "rev-vdW-DF2": 1.44, "RPBE": 1.42, "ωB97M-V": 1.67}], "agreement": {"margin": 0.03, "all methods but RPBE": {"on_each_member's_sign": {"agree": 2, "disagree": 0}, "on_each_pair's_order": {"agree": 1, "disagree": 0}}, "all methods": {"on_each_member's_sign": {"agree": 2, "disagree": 0}, "on_each_pair's_order": {"agree": 1, "disagree": 0}}, "HSE06-D3(BJ) against r²SCAN+rVV10": {"on_each_member's_sign": {"agree": 2, "disagree": 0}, "on_each_pair's_order": {"agree": 1, "disagree": 0}, "mean_difference": 0.14, "mean_absolute_difference_as_percent_of_the_mean_size": 12.2, "mean_absolute_difference_in_changes_between_members_as_percent_of_their_mean_size": 0.9}, "rev-vdW-DF2 against r²SCAN+rVV10": {"on_each_member's_sign": {"agree": 2, "disagree": 0}, "on_each_pair's_order": {"agree": 1, "disagree": 0}, "mean_difference": 0.02, "mean_absolute_difference_as_percent_of_the_mean_size": 18.3, "mean_absolute_difference_in_changes_between_members_as_percent_of_their_mean_size": 18.3}, "ωB97M-V against r²SCAN+rVV10": {"on_each_member's_sign": {"agree": 2, "disagree": 0}, "on_each_pair's_order": {"agree": 1, "disagree": 0}, "mean_difference": 0.0, "mean_absolute_difference_as_percent_of_the_mean_size": 3.5, "mean_absolute_difference_in_changes_between_members_as_percent_of_their_mean_size": 3.5}, "RPBE against r²SCAN+rVV10": {"on_each_member's_sign": {"agree": 2, "disagree": 0}, "on_each_pair's_order": {"agree": 1, "disagree": 0}, "mean_difference": 0.19, "mean_absolute_difference_as_percent_of_the_mean_size": 34.8, "mean_absolute_difference_in_changes_between_members_as_percent_of_their_mean_size": 34.8}}}]}